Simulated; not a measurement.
{"formula": "Co4Ni7Rh", "space_group": "P-1", "property": "magnetic ground state among collinear orders", "method": {"name": "r²SCAN", "program": "dft", "known_error": "On metals of V to Ni other than oxides and halides in our tests, it told rightly whether a magnet has a net moment or is an antiferromagnet in 82 of 96, made strong magnets' net moments 14% too large on average, and gave moments to 13 of 22 that have no magnetic order. Its competing phases and elements may have used any of our builds. Put on one zero, their energies agreed within 0.13 meV per atom in nine of ten, but about one magnetic run in fifty ended in another state."}, "notes": ["The moments are spins alone, and a site's is that within a sphere whose radius is about 0.4 of its atom's shortest bond.", "A label such as Co1 counts that element's sites, in the structure's order.", "Moments that are too large can reverse the polarisation's sign, as they do in iron.", "r²SCAN puts the magnetic metals Cr, Fe and Co too low in energy beside many of their compounds, so one that has been made can seem unstable, most of all where that element is among its competing phases.", "In our tests r²SCAN made most magnetic metals' net moments too large, a few by over half. A weak moment can be several times too large, and even a large one may not be real."], "caution": "Some of these results are doubtful; see the notes after them.", "values": {"magnetic_order": "ferromagnetic", "kind_of_order_is_decided_in_this_method": true, "net_moment_μB_per_formula_unit": 13.47, "magnetisation_T": 1.2, "site_moments_μB": {"Co1": 2.02, "Co2": 2.04, "Ni1": 0.77, "Ni2": 0.79, "Ni3": 0.81, "Ni4": 0.81, "Rh": 0.78}, "spin_polarisation_at_fermi_level_percent": -64, "list_of_orders": [{"order": "parallel spins", "energy_meV_per_magnetic_atom": 0}, {"order": "spins opposed in none of the Co1–Co1 pairs at 2.42 Å, none of the Co1–Ni2 pairs at 2.42 Å, all of the Co2–Co2 pairs at 2.43 Å and none of the Ni3–Ni3 pairs at 2.44 Å", "energy_meV_per_magnetic_atom": 85}, {"order": "spins opposed in all of the Co1–Co1 pairs at 2.42 Å, all of the Co1–Ni2 pairs at 2.42 Å, all of the Co2–Co2 pairs at 2.43 Å and all of the Ni3–Ni3 pairs at 2.44 Å", "energy_meV_per_magnetic_atom": 103}]}, "structure": {"cell": {"a": 4.266, "b": 5.043, "c": 6.512, "alpha": 79.05, "beta": 72.68, "gamma": 89.78}, "sites": [["Co", "2i", 0.0037, 0.6681, 0.3391], ["Co", "2i", 0.4994, 0.0841, 0.6632], ["Ni", "1a", 0, 0, 0], ["Ni", "2i", 0.0006, 0.838, 0.6639], ["Ni", "2i", 0.4984, 0.4157, 0.337], ["Ni", "2i", 0.4991, 0.7571, 0.9994], ["Rh", "1c", 0, 0.5, 0]], "relaxed_in": "r²SCAN", "starting_structure": "a calculated one from the Alexandria database"}, "ground_state": {"method": "r²SCAN", "program": "dft", "energy_above_hull_meV_per_atom": 18}, "notes_on_the_results": {"notes": ["By their coarse meshes of k-points, the list's energies can be several meV off.", "The polarisation is averaged over about 0.1 eV, and is negative since it favours the minority spin.", "This is the lowest state found from 51 collinear starts. The list's distances and energies, per Co or Ni atom, are from rougher runs with fewer k-points, on the structure relaxed from parallel spins. With the two compared states relaxed and with the full k-points, the best other state lies 81 meV per Co or Ni atom higher. The list leaves out further states, from +136 up.", "The ground state leaves out spin–orbit coupling, which is strong on Rh, and can change or remove the moments, and with them the order and any gap."]}}